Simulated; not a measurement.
{"formula": "GeSi7", "space_group": "P-43m", "property": "dielectric response", "method": {"name": "r²SCAN perturbation theory, at 0 K", "program": "dft", "known_error": "In our tests against measurements, in r²SCAN, electronic permittivities of main-group and closed-shell compounds were typically 4% too high (65 crystals), and static ones under 20 were 4% off (85, mostly measured at room temperature)."}, "notes": ["In our tests on crystals that have gaps under 1.5 eV and no Pb or Bi, the electronic permittivity was up to 40% off.", "The indices and the reflectance, at normal incidence, hold well below the gap and above the vibrations, and the polarisability is by Clausius and Mossotti's relation.", "Tensors have x along a and y in the plane of a and b, and a Born tensor is that of the atom at its site's listed position, with a row for each direction of the field. An element's sites are numbered in the structure's order.", "The listed frequencies are harmonic, at Γ and transverse, with each degenerate set given once. Stability away from Γ wasn't calculated."], "caution": "Some of these results are doubtful; see the notes after them.", "values": {"static_permittivity": 12.0, "electronic_permittivity": 12.0, "ionic_permittivity": 0.0, "refractive_index": 3.47, "principal_refractive_indices": [3.469, 3.469, 3.469], "birefringence": 0.0, "reflectance_below_the_gap": 0.305, "electronic_polarisability_Å3_per_formula_unit": 30.7, "static_permittivity_tensor": [[12.0, 0, 0], [0, 12.0, 0], [0, 0, 12.0]], "electronic_permittivity_tensor": [[12.0, 0, 0], [0, 12.0, 0], [0, 0, 12.0]], "born_charges_e": [{"site": "Ge", "mean": 0.0}, {"site": "Si1", "mean": -0.04, "tensor": [[0.01, 0, 0], [0, -0.07, 0], [0, 0, -0.07]]}, {"site": "Si2", "mean": 0.03, "tensor": [[0.03, 0.03, 0.03], [0.03, 0.03, 0.03], [0.03, 0.03, 0.03]]}], "infrared_active_frequencies_cm-1": [129, 345, 440, 507], "permittivity_that_each_adds": [0.0, 0.0, 0.0, 0.0], "other_optical_frequencies_cm-1": [158, 410, 415, 456], "highest_polar_longitudinal_frequency_cm-1": 507}, "structure": {"cell": {"a": 5.469}, "sites": [["Ge", "1a", 0, 0, 0], ["Si", "3c", 0, 0.5, 0.5], ["Si", "4e", 0.2525, 0.2525, 0.2525]], "relaxed_in": "r²SCAN", "starting_structure": "a calculated one from the Materials Project"}, "ground_state": {"method": "r²SCAN", "program": "dft", "energy_above_hull_meV_per_atom": 4, "magnetic_order": "none"}, "notes_on_the_results": {"notes": ["The k-mesh may be coarse for the vibrations. It wasn't refined further, since a small error in their forces would change the static permittivity by under 4%.", "The least direct gap is only 0.59 eV in r²SCAN, whose gaps are usually too narrow, so the electronic permittivity and the figures that follow from it may be too large. In our tests r²SCAN's ε∞ was 7% above measurement in GaAs, but 29% in Cu₂O, whose band edge has d states.", "The lowest optical vibration's kinetic energy is 61% Si and 39% Ge, and the highest one's 99% Si.", "The remaining notes are on the crystal's structure and ground state.", "At its size, the gap in r²SCAN is typically 20 to 40% too narrow, by our tests, and can be under half the real one."]}, "run_times": {"this_property": ["r²SCAN DFPT Γ-point phonons, permittivity and Born charges with their ground state (8 atoms, 256 k-points, 256-point k-mesh for the density and further k-points of its own for the field's response): 77 s on 4 vCPUs (Intel Xeon 6975P-C)."]}}